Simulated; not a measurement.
{"material": "TiGe₂ on ZnO(0001)", "family": "contacts to zinc oxide and gallium oxide", "design": {"semiconductor": "ZnO", "face": "(0001)", "contact": "TiGe2"}, "name": "TiGe₂ on ZnO(0001)", "semiconductor": "ZnO", "semiconductor_face": "(0001)", "contact": "TiGe2", "contact_structure": "C54", "contact_space_group": "Fddd", "spin": "none, so any magnetic order is left out", "terminating_element": null, "segregated_element": null, "method": "Periodic cells of alternating semiconductor and contact, each with two interfaces and its own orientation of the contact, which takes the strain. The learned potential PET-MAD chose each cell's endings and arrangement. Our DFT code then relaxed all but the semiconductor's middle in r²SCAN (PAW, 480 eV). A barrier joins r²SCAN's Fermi level to the bulk's HSE06 band edges through the electrostatic potential in that middle, with spin–orbit coupling in the valence edge. It is the named face's, and the interface energy is the mean of that face's and the opposite one's. The interface energy is against the bulk semiconductor and the strained contact, whose strain energy is the learned potential's, at the chemical potentials given, which are in the middle of any range that is left free, and against the pure element for any added atoms. That with no reservoir has each cell at the potentials that favour it least, of those that the two crystals allow. A relaxation has settled once its forces are under 0.12 eV/Å and the next step promises under 0.03 eV, or once they are under 0.35 eV/Å and two steps have gained under 0.03 eV.", "check_against_measurements": {"summary": "This method failed its comparison with measurements on such contacts. Against published electron barriers of 28 contacts on ZnO and β-Ga₂O₃, it was 0.57 eV off (root mean square), and 0.28 eV too low on average. The difference between two contacts was 0.75 eV off, which is worse than the 0.25 eV of predicting none, as it makes barriers vary with the metal far more than measured ones do. Compounds and interface energies are unchecked. That comparison came before the search was made to favour stoichiometric faces, and a rerun of most of its cases was still worse than predicting none. The calculated gaps of ZnO and β-Ga₂O₃ are only 2.50 and 4.19 eV, against a measured 3.35 (as quoted in Allen's thesis, University of Canterbury, 2008) and 4.88 (as quoted by Mock et al., Physical Review B 96, 245205, 2017), so hole barriers are probably too low. So these values are this method's, and aren't known to be a real contact's.", "properties": {}}, "notes": ["on this polar face the barrier is rough, as the potential's slope in the semiconductor's middle is followed in a straight line to the face", "every interface is clean and at 0 K; the search lets the outer 3 to 4 Å of each crystal mix, which for a reactive metal can take up most or all of the contact, as that may be only 11 Å thick", "the search is short and can miss the lowest arrangement, and the barriers have no image lowering or band bending", "the k-mesh is shifted to leave out the zone's centre, so states at a band's very edge aren't sampled; a negative barrier means that the Fermi level lies in the band, and its size is rough", "VASP supplied the band edges' small steps from the k-mesh to the true extrema, and the spin–orbit shift", "in choosing the cells, any more or less O than a stoichiometric face has was priced at whichever end of the semiconductor's range of chemical potentials favours it least", "the search could add or remove outer atoms, so the element that meets the contact needn't be the one that usually ends this face"], "caution": "Some of these results are doubtful; see the notes after them.", "electron_barrier_eV": -0.96, "hole_barrier_eV": 3.46, "hse06_band_gap_eV": 2.5, "interface_energy_J_per_m2": -0.21, "interface_energy_with_no_reservoir_J_per_m2": 1.12, "values_are": "means over the cells", "cells_without_a_result": 0, "barrier_standard_error_eV": 0.19, "barrier_standard_error_is": "from the 0.27 eV by which such a contact's cells usually scatter", "chemical_potentials_against_the_elements_eV": {"Zn": -1.64, "O": -1.64, "Ti": -0.6, "Ge": -0.3}, "cells": [{"contact_face": "(010)", "contact_strains_percent": [-1.8, -2.0], "area_angstrom2": 63.6, "formula": "Ge36O65Ti23Zn62", "electron_barrier_eV": -0.98, "hole_barrier_eV": 3.48, "interface_energy_J_per_m2": 0.06, "rough_electron_barrier_at_the_opposite_face_eV": -0.01, "depth_of_the_deepest_atom_whose_bonding_differs_from_the_bulks_angstrom": 5.2, "k_mesh": [4, 4, 1], "largest_force_eV_per_angstrom": 0.036, "relaxation_settled": true, "thickest_mixed_layer_angstrom": 2.8, "contact_atoms": 59, "contact_atoms_over_3.6_angstrom_from_the_semiconductors": 33, "structure_from_the_learned_potential": {"lattice_angstrom": [[-1.619, 8.415, 0.0], [-6.478, -5.61, 0.0], [0.809, 3.752, 38.834]], "species": ["Ge", "Ge", "Ge", "Ti", "Ti", "Ti", "Ge", "Ge", "Ge", "Ge", "Ge", "Ge", "O", "Ti", "Ti", "Ti", "Ti", "O", "O", "O", "O", "O", "O", "O", "Zn", "Zn", "Zn", "Zn", "Zn", "Zn", "Zn", "O", "O", "O", "O", "O", "O", "O", "Zn", "Zn", "Zn", "Zn", "Zn", "Zn", "Zn", "O", "O", "O", "O", "O", "O", "O", "Zn", "Zn", "Zn", "Zn", "Zn", "Zn", "Zn", "O", "O", "O", "O", "O", "O", "O", "Zn", "Zn", "Zn", "Zn", "Zn", "Zn", "Zn", "O", "O", "O", "O", "O", "O", "O", "Zn", "Zn", "Zn", "Zn", "Zn", "Zn", "Zn", "O", "O", "O", "O", "O", "O", "O", "Zn", "Zn", "Zn", "Zn", "Zn", "Zn", "Zn", "O", "O", "O", "O", "O", "O", "O", "Zn", "Zn", "Zn", "Zn", "Zn", "Zn", "Zn", "Zn", "Zn", "Zn", "Zn", "O", "O", "O", "Zn", "O", "Zn", "O", "O", "Zn", "Zn", "O", "Zn", "Zn", "O", "O", "O", "Ti", "O", "Zn", "Ti", "O", "O", "O", "Zn", "Zn", "Ge", "Ti", "Ge", "O", "Ge", "Ti", "Ge", "Ge", "Ge", "Ti", "Ti", "Ti", "Ge", "Ge", "Ge", "Ge", "Ge", "Ge", "Ti", "Ti", "Ti", "Ge", "Ge", "Ge", "Ge", "Ge", "Ge", "Ti", "Ti", "Ti", "Ge", "Ge", "Ge", "Ge", "Ge", "Ge", "Ti", "Ti", "Ti", "Ge", "Ge", "Ge"], "cartesian_positions_angstrom": [[-1.587, 5.662, -15.746], [-4.79, -3.639, -15.643], [-3.203, 0.956, -15.63], [-2.401, 3.288, -15.05], [-7.216, 2.422, -14.989], [-3.904, -1.368, -14.97], [-5.789, 0.428, -14.232], [-3.838, 5.171, -14.085], [-0.727, 1.508, -14.124], [-1.358, -0.833, -13.574], [-6.951, -1.843, -13.262], [-4.944, 2.74, -13.492], [-4.095, -1.407, -12.906], [-4.706, -3.18, -12.797], [-3.442, 0.351, -12.772], [-1.424, 5.926, -12.451], [-3.04, 3.679, -12.013], [-3.015, 5.41, -10.906], [-4.86, -2.91, -10.86], [-6.607, 0.125, -10.855], [-3.316, 0.072, -10.837], [-1.57, 8.345, -10.81], [-1.791, 2.802, -10.72], [-4.612, 2.985, -10.586], [-4.99, -0.938, -10.3], [-1.59, -0.956, -10.318], [-6.59, -3.84, -10.267], [-6.338, 2.042, -10.218], [-4.838, 4.818, -9.99], [-3.267, 1.768, -9.847], [-1.439, 4.628, -9.864], [-4.888, -0.938, -8.311], [-1.639, -0.964, -8.315], [-6.507, -3.733, -8.276], [-4.854, 4.746, -8.081], [-6.432, 1.902, -8.22], [-1.583, 4.667, -7.991], [-3.236, 1.83, -7.961], [-0.008, -0.013, -7.618], [-4.932, -2.781, -7.539], [-4.875, 2.85, -7.463], [-3.248, -0.108, -7.516], [-6.404, 0.071, -7.493], [-3.217, 5.663, -7.46], [-1.577, 2.758, -7.42], [-4.875, -2.8, -5.581], [-6.461, 0.016, -5.546], [-3.242, -0.03, -5.563], [-4.867, 2.822, -5.514], [-0.006, -0.001, -5.632], [-1.612, 2.793, -5.485], [-3.23, 5.626, -5.52], [-6.464, -3.767, -4.89], [-1.605, 4.679, -4.893], [-4.862, -0.945, -4.885], [-6.497, 1.887, -4.895], [-1.605, -0.915, -4.889], [-3.254, 1.849, -4.9], [-4.866, 4.698, -4.894], [-6.478, -3.74, -2.929], [-1.619, 4.675, -2.929], [-4.858, -0.935, -2.929], [-6.478, 1.87, -2.929], [-1.619, -0.935, -2.929], [-3.239, 1.87, -2.929], [-4.858, 4.675, -2.929], [-4.858, -2.805, -2.296], [-6.478, 0.0, -2.296], [-3.239, 0.0, -2.296], [-4.858, 2.805, -2.296], [0.0, 0.0, -2.296], [-1.619, 2.805, -2.296], [-3.239, 5.61, -2.296], [-4.858, -2.805, -0.316], [-6.478, 0.0, -0.316], [-3.239, 0.0, -0.316], [-4.858, 2.805, -0.316], [0.0, 0.0, -0.316], [-1.619, 2.805, -0.316], [-3.239, 5.61, -0.316], [-6.478, -3.74, 0.316], [-1.619, 4.675, 0.316], [-4.858, -0.935, 0.316], [-6.478, 1.87, 0.316], [-1.619, -0.935, 0.316], [-3.239, 1.87, 0.316], [-4.858, 4.675, 0.316], [-6.478, -3.74, 2.296], [-1.619, 4.675, 2.296], [-4.858, -0.935, 2.296], [-6.478, 1.87, 2.296], [-1.619, -0.935, 2.296], [-3.239, 1.87, 2.296], [-4.858, 4.675, 2.296], [-4.858, -2.805, 2.929], [-6.478, 0.0, 2.929], [-3.239, 0.0, 2.929], [-4.858, 2.805, 2.929], [0.0, 0.0, 2.929], [-1.619, 2.805, 2.929], [-3.239, 5.61, 2.929], [-4.868, -2.792, 4.913], [-6.482, 0.002, 4.936], [-3.255, 0.009, 4.911], [-4.875, 2.782, 4.923], [0.045, -0.01, 4.951], [-1.635, 2.812, 4.951], [-3.244, 5.596, 4.957], [-6.48, -3.72, 5.487], [-1.61, 4.672, 5.552], [-4.852, -0.94, 5.529], [-6.441, 1.842, 5.59], [-1.638, -0.912, 5.446], [-3.253, 1.86, 5.534], [-4.894, 4.654, 5.477], [-3.301, 0.023, 8.271], [-6.433, 0.358, 7.907], [-5.024, 2.744, 8.065], [-7.829, 2.669, 7.674], [-4.946, 4.631, 7.482], [-6.471, -3.812, 7.514], [-3.33, 1.881, 7.536], [-3.328, 5.658, 7.799], [-4.925, -0.904, 7.522], [-1.636, 2.734, 8.03], [-1.577, 4.723, 7.641], [-1.564, -0.837, 7.455], [-4.915, -2.782, 8.139], [-4.633, -0.414, 10.582], [-3.426, 5.83, 9.794], [-1.577, 4.943, 10.069], [-2.051, -0.618, 10.23], [-1.467, 2.862, 10.037], [-4.805, -3.311, 10.104], [-4.39, 3.059, 10.244], [-4.721, 4.865, 10.771], [-6.433, 0.368, 9.951], [-6.436, -3.676, 11.13], [-2.861, 2.631, 11.287], [-2.758, 0.922, 11.788], [-0.382, -0.111, 11.243], [-2.673, 4.534, 11.762], [-6.749, 1.673, 11.416], [-5.987, -0.888, 12.916], [-3.637, -1.714, 12.738], [-1.445, 0.115, 13.022], [-0.816, 2.673, 13.49], [-2.403, 6.746, 13.59], [-4.896, 4.198, 13.442], [-2.233, 4.879, 13.533], [-5.708, 1.701, 13.64], [-5.662, -4.568, 14.513], [-3.849, -0.02, 14.556], [-3.23, 2.408, 15.025], [-1.52, 7.19, 15.296], [-4.825, -2.314, 15.293], [-6.581, -0.461, 15.756], [-1.581, 0.587, 15.899], [-4.678, 4.316, 16.061], [-2.313, -1.761, 16.611], [-5.61, 1.907, 16.56], [-0.799, 2.887, 16.646], [-4.006, 0.06, 17.314], [-5.597, -4.591, 17.3], [-2.369, 4.758, 17.36], [-4.804, -2.262, 18.066], [-1.532, 7.103, 18.116], [-3.205, 2.395, 18.073], [-4.813, 4.279, 18.834], [-6.409, -0.4, 18.814], [-1.566, 0.544, 18.822], [-5.612, 1.936, 19.528], [-0.758, 2.878, 19.514], [-2.369, -1.792, 19.499], [-5.612, -4.595, 20.252], [-2.375, 4.75, 20.22], [-3.979, 0.068, 20.25], [-4.791, -2.252, 21.013], [-1.583, 7.073, 20.993], [-3.178, 2.414, 20.973], [-6.414, -0.379, 21.733], [-1.564, 0.54, 21.759], [-4.815, 4.267, 21.73], [-0.752, 2.904, 22.442], [-2.374, -1.816, 22.55], [-5.603, 1.938, 22.459]]}, "structure_relaxed_in_r2scan": {"lattice_angstrom": [[-1.619, 8.415, 0.0], [-6.478, -5.61, 0.0], [0.798, 3.816, 38.833]], "species": ["Ge", "Ge", "Ge", "Ti", "Ti", "Ti", "Ge", "Ge", "Ge", "Ge", "Ge", "Ge", "O", "Ti", "Ti", "Ti", "Ti", "O", "O", "O", "O", "O", "O", "O", "Zn", "Zn", "Zn", "Zn", "Zn", "Zn", "Zn", "O", "O", "O", "O", "O", "O", "O", "Zn", "Zn", "Zn", "Zn", "Zn", "Zn", "Zn", "O", "O", "O", "O", "O", "O", "O", "Zn", "Zn", "Zn", "Zn", "Zn", "Zn", "Zn", "O", "O", "O", "O", "O", "O", "O", "Zn", "Zn", "Zn", "Zn", "Zn", "Zn", "Zn", "O", "O", "O", "O", "O", "O", "O", "Zn", "Zn", "Zn", "Zn", "Zn", "Zn", "Zn", "O", "O", "O", "O", "O", "O", "O", "Zn", "Zn", "Zn", "Zn", "Zn", "Zn", "Zn", "O", "O", "O", "O", "O", "O", "O", "Zn", "Zn", "Zn", "Zn", "Zn", "Zn", "Zn", "Zn", "Zn", "Zn", "Zn", "O", "O", "O", "Zn", "O", "Zn", "O", "O", "Zn", "Zn", "O", "Zn", "Zn", "O", "O", "O", "Ti", "O", "Zn", "Ti", "O", "O", "O", "Zn", "Zn", "Ge", "Ti", "Ge", "O", "Ge", "Ti", "Ge", "Ge", "Ge", "Ti", "Ti", "Ti", "Ge", "Ge", "Ge", "Ge", "Ge", "Ge", "Ti", "Ti", "Ti", "Ge", "Ge", "Ge", "Ge", "Ge", "Ge", "Ti", "Ti", "Ti", "Ge", "Ge", "Ge", "Ge", "Ge", "Ge", "Ti", "Ti", "Ti", "Ge", "Ge", "Ge"], "cartesian_positions_angstrom": [[-1.524, 5.632, -15.737], [-4.753, -3.677, -15.651], [-3.144, 0.907, -15.672], [-2.342, 3.242, -15.077], [-7.151, 2.39, -15.025], [-3.868, -1.409, -15.01], [-5.723, 0.411, -14.237], [-3.748, 5.179, -14.144], [-0.708, 1.417, -14.264], [-1.24, -0.843, -13.452], [-6.851, -1.957, -13.353], [-4.848, 2.753, -13.542], [-4.016, -1.429, -12.942], [-4.643, -3.176, -12.783], [-3.372, 0.327, -12.79], [-1.356, 5.774, -12.507], [-2.994, 3.694, -12.013], [-3.088, 5.422, -10.854], [-4.859, -2.875, -10.851], [-6.628, 0.101, -10.884], [-3.311, 0.065, -10.837], [-1.578, 8.408, -10.704], [-1.787, 2.826, -10.714], [-4.656, 2.963, -10.577], [-4.979, -0.924, -10.305], [-1.579, -0.972, -10.359], [-6.587, -3.778, -10.246], [-6.365, 2.036, -10.227], [-4.854, 4.796, -9.981], [-3.284, 1.779, -9.88], [-1.494, 4.66, -9.867], [-4.898, -0.928, -8.314], [-1.653, -0.962, -8.321], [-6.513, -3.708, -8.243], [-4.872, 4.744, -8.062], [-6.443, 1.89, -8.213], [-1.598, 4.677, -7.991], [-3.243, 1.833, -7.98], [-0.022, -0.006, -7.654], [-4.933, -2.766, -7.53], [-4.884, 2.843, -7.476], [-3.25, -0.099, -7.532], [-6.416, 0.067, -7.491], [-3.234, 5.675, -7.463], [-1.599, 2.768, -7.422], [-4.881, -2.794, -5.564], [-6.465, 0.017, -5.537], [-3.247, -0.026, -5.566], [-4.873, 2.821, -5.514], [-0.013, 0.002, -5.642], [-1.621, 2.796, -5.478], [-3.235, 5.628, -5.512], [-6.472, -3.768, -4.901], [-1.611, 4.683, -4.899], [-4.864, -0.938, -4.889], [-6.506, 1.893, -4.906], [-1.607, -0.909, -4.899], [-3.262, 1.851, -4.907], [-4.87, 4.698, -4.903], [-6.478, -3.74, -2.929], [-1.619, 4.675, -2.929], [-4.858, -0.935, -2.929], [-6.478, 1.87, -2.929], [-1.619, -0.935, -2.929], [-3.239, 1.87, -2.929], [-4.858, 4.675, -2.929], [-4.858, -2.805, -2.296], [-6.478, 0.0, -2.296], [-3.239, 0.0, -2.296], [-4.858, 2.805, -2.296], [0.0, 0.0, -2.296], [-1.619, 2.805, -2.296], [-3.239, 5.61, -2.296], [-4.858, -2.805, -0.316], [-6.478, 0.0, -0.316], [-3.239, 0.0, -0.316], [-4.858, 2.805, -0.316], [0.0, 0.0, -0.316], [-1.619, 2.805, -0.316], [-3.239, 5.61, -0.316], [-6.478, -3.74, 0.316], [-1.619, 4.675, 0.316], [-4.858, -0.935, 0.316], [-6.478, 1.87, 0.316], [-1.619, -0.935, 0.316], [-3.239, 1.87, 0.316], [-4.858, 4.675, 0.316], [-6.478, -3.74, 2.296], [-1.619, 4.675, 2.296], [-4.858, -0.935, 2.296], [-6.478, 1.87, 2.296], [-1.619, -0.935, 2.296], [-3.239, 1.87, 2.296], [-4.858, 4.675, 2.296], [-4.858, -2.805, 2.929], [-6.478, 0.0, 2.929], [-3.239, 0.0, 2.929], [-4.858, 2.805, 2.929], [0.0, 0.0, 2.929], [-1.619, 2.805, 2.929], [-3.239, 5.61, 2.929], [-4.872, -2.796, 4.911], [-6.492, -0.002, 4.932], [-3.273, 0.008, 4.905], [-4.881, 2.774, 4.926], [0.031, -0.0, 4.94], [-1.644, 2.8, 4.944], [-3.253, 5.591, 4.949], [-6.484, -3.712, 5.512], [-1.62, 4.662, 5.562], [-4.862, -0.944, 5.55], [-6.458, 1.839, 5.56], [-1.652, -0.914, 5.445], [-3.259, 1.854, 5.562], [-4.902, 4.646, 5.501], [-3.296, -0.022, 8.306], [-6.455, 0.376, 7.937], [-4.885, 2.804, 8.227], [-7.82, 2.649, 7.644], [-4.95, 4.638, 7.495], [-6.462, -3.826, 7.528], [-3.307, 1.855, 7.553], [-3.309, 5.668, 7.826], [-4.951, -0.902, 7.528], [-1.624, 2.721, 8.101], [-1.577, 4.703, 7.601], [-1.56, -0.833, 7.427], [-4.923, -2.775, 8.2], [-4.701, -0.418, 10.628], [-3.398, 5.847, 9.779], [-1.548, 4.949, 10.167], [-2.114, -0.648, 10.339], [-1.477, 2.899, 10.079], [-4.796, -3.289, 10.156], [-4.348, 3.075, 10.201], [-4.676, 4.848, 10.784], [-6.432, 0.385, 9.937], [-6.454, -3.688, 11.147], [-2.869, 2.65, 11.396], [-2.763, 0.898, 11.721], [-0.367, -0.134, 11.251], [-2.708, 4.622, 11.746], [-6.832, 1.555, 11.549], [-6.082, -0.826, 12.916], [-3.714, -1.659, 12.746], [-1.442, 0.119, 13.024], [-0.863, 2.68, 13.505], [-2.46, 6.762, 13.606], [-4.906, 4.18, 13.415], [-2.269, 4.897, 13.536], [-5.638, 1.785, 13.692], [-5.675, -4.554, 14.49], [-3.808, 0.047, 14.578], [-3.168, 2.444, 15.052], [-1.494, 7.2, 15.234], [-4.77, -2.287, 15.232], [-6.571, -0.458, 15.712], [-1.539, 0.598, 15.902], [-4.623, 4.36, 16.001], [-2.283, -1.741, 16.596], [-5.564, 1.934, 16.535], [-0.748, 2.908, 16.637], [-3.963, 0.086, 17.325], [-5.566, -4.572, 17.291], [-2.332, 4.785, 17.348], [-4.76, -2.236, 18.028], [-1.49, 7.114, 18.083], [-3.153, 2.419, 18.067], [-4.773, 4.296, 18.793], [-6.374, -0.377, 18.767], [-1.512, 0.559, 18.818], [-5.566, 1.958, 19.475], [-0.717, 2.895, 19.457], [-2.334, -1.777, 19.433], [-5.559, -4.571, 20.214], [-2.339, 4.77, 20.221], [-3.949, 0.081, 20.226], [-4.735, -2.235, 20.976], [-1.531, 7.101, 20.96], [-3.143, 2.421, 20.953], [-6.376, -0.368, 21.726], [-1.524, 0.563, 21.756], [-4.76, 4.297, 21.732], [-0.695, 2.914, 22.368], [-2.327, -1.781, 22.524], [-5.574, 1.964, 22.417]]}}, {"contact_face": "(001)", "contact_strains_percent": [-0.6, -1.8], "area_angstrom2": 63.6, "formula": "Ge43O69Ti27Zn63", "electron_barrier_eV": -0.94, "hole_barrier_eV": 3.44, "interface_energy_J_per_m2": -0.47, "rough_electron_barrier_at_the_opposite_face_eV": 0.36, "depth_of_the_deepest_atom_whose_bonding_differs_from_the_bulks_angstrom": 5.1, "k_mesh": [4, 4, 1], "largest_force_eV_per_angstrom": 0.117, "relaxation_settled": true, "thickest_mixed_layer_angstrom": 1.3, "contact_atoms": 70, "contact_atoms_over_3.6_angstrom_from_the_semiconductors": 44, "structure_from_the_learned_potential": {"lattice_angstrom": [[-1.619, 8.415, 0.0], [-6.478, -5.61, 0.0], [2.062, 6.702, 42.367]], "species": ["Ge", "Ge", "Ge", "Ti", "Ge", "Ge", "Ge", "Ti", "Ti", "Ge", "Ge", "Ti", "Ge", "Ti", "O", "Ti", "Ge", "Ti", "Ti", "O", "O", "O", "O", "O", "O", "Zn", "Zn", "Zn", "Zn", "Zn", "Zn", "Zn", "O", "O", "O", "O", "O", "O", "O", "Zn", "Zn", "Zn", "Zn", "Zn", "Zn", "Zn", "O", "O", "O", "O", "O", "O", "O", "Zn", "Zn", "Zn", "Zn", "Zn", "Zn", "Zn", "O", "O", "O", "O", "O", "O", "O", "Zn", "Zn", "Zn", "Zn", "Zn", "Zn", "Zn", "O", "O", "O", "O", "O", "O", "O", "Zn", "Zn", "Zn", "Zn", "Zn", "Zn", "Zn", "O", "O", "O", "O", "O", "O", "O", "Zn", "Zn", "Zn", "Zn", "Zn", "Zn", "Zn", "O", "O", "O", "O", "O", "O", "O", "Zn", "Zn", "Zn", "Zn", "Zn", "Zn", "Zn", "Zn", "Zn", "Zn", "O", "O", "O", "Zn", "O", "O", "Zn", "O", "Zn", "Zn", "O", "O", "Zn", "Zn", "O", "Zn", "O", "Zn", "O", "O", "Zn", "Zn", "O", "O", "Zn", "O", "O", "Ti", "Ti", "O", "O", "Ti", "O", "Ge", "Ti", "O", "Ge", "Ge", "Ti", "Ti", "Ge", "Ge", "Ge", "Ti", "Ge", "Ge", "Ge", "Ge", "Ge", "Ge", "Ti", "Ti", "Ti", "Ge", "Ge", "Ge", "Ge", "Ge", "Ge", "Ge", "Ge", "Ge", "Ti", "Ti", "Ti", "Ge", "Ge", "Ge", "Ti", "Ti", "Ti", "Ge", "Ge", "Ge", "Ge", "Ge", "Ge", "Ge", "Ge", "Ge", "Ti", "Ti", "Ti"], "cartesian_positions_angstrom": [[-5.693, -1.159, -15.501], [-3.014, -2.119, -15.499], [-0.589, -0.19, -15.433], [-5.047, -3.901, -15.503], [-3.994, 3.688, -15.316], [-1.286, 2.528, -15.247], [-6.196, 1.747, -15.229], [-1.887, 5.463, -15.335], [-3.661, 0.828, -15.045], [-2.078, -0.761, -13.504], [-6.59, -0.18, -13.352], [-4.448, -1.954, -13.307], [-6.194, -3.798, -13.103], [-5.253, 3.107, -13.107], [-3.798, 1.734, -12.913], [-2.298, 2.951, -12.849], [-3.67, 5.194, -12.665], [-7.78, 2.104, -12.662], [-4.586, 0.356, -11.62], [-4.298, -1.524, -11.528], [-1.924, 3.12, -11.037], [-7.997, 2.486, -10.804], [-3.333, 5.646, -10.766], [-3.074, 0.463, -10.577], [-6.137, 0.066, -10.449], [-6.168, -3.926, -10.266], [-1.522, 4.901, -10.219], [-4.99, 4.508, -10.14], [-1.747, -0.885, -10.141], [-6.119, 2.084, -10.075], [-3.418, 2.301, -9.983], [-5.256, -1.72, -9.806], [-1.589, 4.705, -8.255], [-4.856, 4.677, -8.166], [-1.648, -0.942, -8.191], [-6.512, -3.811, -8.21], [-6.458, 1.92, -8.154], [-3.231, 1.956, -8.087], [-4.856, -1.025, -8.044], [-3.256, 0.027, -7.56], [-6.456, 0.032, -7.539], [-3.224, 5.604, -7.546], [-1.558, 2.843, -7.531], [-1.655, 8.374, -7.511], [-4.866, 2.837, -7.418], [-4.883, -2.924, -7.421], [-4.863, -2.823, -5.49], [-6.478, 0.01, -5.567], [-3.241, 0.009, -5.574], [-4.858, 2.811, -5.485], [-0.01, -0.011, -5.549], [-1.605, 2.821, -5.563], [-3.23, 5.61, -5.576], [-6.498, -3.758, -4.889], [-1.612, 4.684, -4.903], [-4.858, -0.924, -4.913], [-6.491, 1.865, -4.892], [-1.639, -0.939, -4.908], [-3.216, 1.867, -4.905], [-4.834, 4.688, -4.883], [-6.478, -3.74, -2.929], [-1.619, 4.675, -2.929], [-4.858, -0.935, -2.929], [-6.478, 1.87, -2.929], [-1.619, -0.935, -2.929], [-3.239, 1.87, -2.929], [-4.858, 4.675, -2.929], [-4.858, -2.805, -2.296], [-6.478, 0.0, -2.296], [-3.239, 0.0, -2.296], [-4.858, 2.805, -2.296], [0.0, 0.0, -2.296], [-1.619, 2.805, -2.296], [-3.239, 5.61, -2.296], [-4.858, -2.805, -0.316], [-6.478, 0.0, -0.316], [-3.239, 0.0, -0.316], [-4.858, 2.805, -0.316], [0.0, 0.0, -0.316], [-1.619, 2.805, -0.316], [-3.239, 5.61, -0.316], [-6.478, -3.74, 0.316], [-1.619, 4.675, 0.316], [-4.858, -0.935, 0.316], [-6.478, 1.87, 0.316], [-1.619, -0.935, 0.316], [-3.239, 1.87, 0.316], [-4.858, 4.675, 0.316], [-6.478, -3.74, 2.296], [-1.619, 4.675, 2.296], [-4.858, -0.935, 2.296], [-6.478, 1.87, 2.296], [-1.619, -0.935, 2.296], [-3.239, 1.87, 2.296], [-4.858, 4.675, 2.296], [-4.858, -2.805, 2.929], [-6.478, 0.0, 2.929], [-3.239, 0.0, 2.929], [-4.858, 2.805, 2.929], [0.0, 0.0, 2.929], [-1.619, 2.805, 2.929], [-3.239, 5.61, 2.929], [-4.832, -2.79, 4.922], [-6.512, 0.002, 4.951], [-3.258, 0.003, 4.92], [-4.876, 2.8, 4.951], [0.013, 0.002, 4.943], [-1.618, 2.821, 4.907], [-3.224, 5.585, 4.925], [-6.465, -3.716, 5.471], [-1.636, 4.642, 5.635], [-4.872, -0.931, 5.514], [-6.479, 1.869, 5.548], [-1.634, -0.938, 5.462], [-3.231, 1.873, 5.491], [-4.858, 4.674, 5.528], [-6.818, -0.169, 7.744], [-2.954, 5.468, 7.782], [-4.762, 2.817, 8.083], [-6.444, -3.653, 7.459], [-3.171, 1.894, 7.487], [-4.984, -0.887, 7.54], [-0.084, 0.092, 7.951], [-6.471, 1.815, 7.7], [-1.657, -0.966, 7.46], [-4.816, -2.764, 8.111], [-4.775, 4.707, 7.57], [-3.296, 0.007, 8.03], [-1.583, 3.024, 7.947], [-2.009, 5.811, 9.482], [-8.083, 2.927, 9.967], [-6.547, 1.796, 10.015], [-1.49, -1.125, 10.204], [-4.843, -2.784, 10.117], [-4.988, 4.528, 10.73], [-3.157, -0.068, 10.02], [-1.59, 4.532, 10.836], [-1.589, 2.794, 9.98], [-4.758, 2.746, 10.161], [-6.478, -3.709, 10.686], [-4.586, -1.022, 10.897], [-6.219, 0.22, 11.065], [-3.967, 5.961, 11.498], [-3.096, 1.765, 10.739], [-6.149, -3.892, 12.662], [-1.675, 7.343, 12.816], [-3.156, 6.006, 13.107], [-6.675, 0.504, 12.859], [-2.582, 1.129, 12.642], [-4.925, -1.034, 12.926], [-0.951, 0.528, 13.554], [-5.389, 1.503, 13.803], [-5.844, -2.444, 13.789], [-3.836, 0.36, 13.855], [-2.332, -0.969, 14.067], [-1.716, 4.0, 13.336], [-4.796, 4.305, 14.256], [-5.454, 2.21, 15.795], [-2.24, -1.408, 16.032], [-2.727, 1.508, 15.936], [-8.058, 3.183, 15.959], [-7.63, 0.524, 15.965], [-7.076, -2.336, 16.044], [-4.528, -3.277, 16.102], [-4.912, -0.535, 16.121], [-3.003, 4.358, 15.958], [-6.805, -3.786, 18.196], [-5.18, 0.952, 18.185], [-3.57, 5.564, 18.216], [-4.64, -1.893, 18.275], [-2.997, 2.799, 18.223], [-7.878, 1.884, 18.27], [-2.495, 0.022, 18.174], [-7.325, -0.884, 18.21], [-5.652, 3.678, 18.171], [-1.657, 2.324, 20.408], [-6.52, 1.4, 20.437], [-3.282, -2.357, 20.415], [-5.998, -1.408, 20.429], [-4.348, 3.247, 20.423], [-1.159, -0.477, 20.412], [-3.834, 0.458, 20.407], [-2.206, 5.149, 20.421], [-5.434, -4.236, 20.384], [-1.908, 3.745, 22.578], [-6.818, 2.791, 22.616], [-3.56, -0.96, 22.591], [-6.272, -0.002, 22.629], [-4.656, 4.662, 22.594], [-1.381, 0.92, 22.609], [-4.104, 1.839, 22.612], [-2.479, 6.555, 22.619], [-5.693, -2.843, 22.597], [-3.301, 4.163, 24.704], [-6.518, -5.147, 24.924], [-4.935, -0.53, 24.786], [-7.609, 0.566, 24.873], [-4.378, -3.329, 24.848], [-2.717, 1.364, 24.775], [-5.454, 2.338, 24.804], [-2.217, -1.367, 24.799], [-7.061, -2.377, 24.746]]}, "structure_relaxed_in_r2scan": {"lattice_angstrom": [[-1.619, 8.415, 0.0], [-6.478, -5.61, 0.0], [2.095, 6.67, 42.398]], "species": ["Ge", "Ge", "Ge", "Ti", "Ge", "Ge", "Ge", "Ti", "Ti", "Ge", "Ge", "Ti", "Ge", "Ti", "O", "Ti", "Ge", "Ti", "Ti", "O", "O", "O", "O", "O", "O", "Zn", "Zn", "Zn", "Zn", "Zn", "Zn", "Zn", "O", "O", "O", "O", "O", "O", "O", "Zn", "Zn", "Zn", "Zn", "Zn", "Zn", "Zn", "O", "O", "O", "O", "O", "O", "O", "Zn", "Zn", "Zn", "Zn", "Zn", "Zn", "Zn", "O", "O", "O", "O", "O", "O", "O", "Zn", "Zn", "Zn", "Zn", "Zn", "Zn", "Zn", "O", "O", "O", "O", "O", "O", "O", "Zn", "Zn", "Zn", "Zn", "Zn", "Zn", "Zn", "O", "O", "O", "O", "O", "O", "O", "Zn", "Zn", "Zn", "Zn", "Zn", "Zn", "Zn", "O", "O", "O", "O", "O", "O", "O", "Zn", "Zn", "Zn", "Zn", "Zn", "Zn", "Zn", "Zn", "Zn", "Zn", "O", "O", "O", "Zn", "O", "O", "Zn", "O", "Zn", "Zn", "O", "O", "Zn", "Zn", "O", "Zn", "O", "Zn", "O", "O", "Zn", "Zn", "O", "O", "Zn", "O", "O", "Ti", "Ti", "O", "O", "Ti", "O", "Ge", "Ti", "O", "Ge", "Ge", "Ti", "Ti", "Ge", "Ge", "Ge", "Ti", "Ge", "Ge", "Ge", "Ge", "Ge", "Ge", "Ti", "Ti", "Ti", "Ge", "Ge", "Ge", "Ge", "Ge", "Ge", "Ge", "Ge", "Ge", "Ti", "Ti", "Ti", "Ge", "Ge", "Ge", "Ti", "Ti", "Ti", "Ge", "Ge", "Ge", "Ge", "Ge", "Ge", "Ge", "Ge", "Ge", "Ti", "Ti", "Ti"], "cartesian_positions_angstrom": [[-5.684, -1.083, -15.488], [-2.972, -2.165, -15.482], [-0.574, -0.146, -15.383], [-5.011, -3.894, -15.482], [-4.019, 3.623, -15.318], [-1.293, 2.543, -15.268], [-6.159, 1.734, -15.182], [-1.89, 5.436, -15.291], [-3.618, 0.807, -15.07], [-2.048, -0.819, -13.516], [-6.65, -0.257, -13.321], [-4.474, -1.912, -13.343], [-6.145, -3.792, -13.115], [-5.193, 3.054, -13.085], [-3.737, 1.7, -12.878], [-2.274, 2.976, -12.862], [-3.706, 5.196, -12.611], [-7.7, 2.131, -12.67], [-4.602, 0.366, -11.608], [-4.255, -1.488, -11.54], [-1.907, 3.127, -11.026], [-8.028, 2.434, -10.8], [-3.374, 5.63, -10.717], [-3.118, 0.479, -10.508], [-6.156, 0.042, -10.414], [-6.108, -3.973, -10.298], [-1.545, 4.898, -10.197], [-5.037, 4.508, -10.098], [-1.778, -0.879, -10.154], [-6.139, 2.069, -10.083], [-3.382, 2.33, -9.972], [-5.201, -1.727, -9.84], [-1.602, 4.707, -8.226], [-4.854, 4.672, -8.112], [-1.649, -0.938, -8.185], [-6.521, -3.803, -8.217], [-6.458, 1.915, -8.132], [-3.245, 1.965, -8.058], [-4.851, -1.033, -8.046], [-3.258, 0.033, -7.581], [-6.449, 0.024, -7.561], [-3.23, 5.616, -7.542], [-1.562, 2.842, -7.533], [-1.656, 8.384, -7.529], [-4.876, 2.835, -7.396], [-4.9, -2.923, -7.433], [-4.866, -2.826, -5.487], [-6.476, 0.006, -5.566], [-3.242, 0.008, -5.571], [-4.862, 2.806, -5.455], [-0.012, -0.011, -5.548], [-1.606, 2.82, -5.549], [-3.229, 5.612, -5.556], [-6.497, -3.759, -4.897], [-1.609, 4.685, -4.912], [-4.857, -0.927, -4.926], [-6.498, 1.859, -4.901], [-1.639, -0.934, -4.917], [-3.216, 1.865, -4.912], [-4.837, 4.69, -4.891], [-6.478, -3.74, -2.929], [-1.619, 4.675, -2.929], [-4.858, -0.935, -2.929], [-6.478, 1.87, -2.929], [-1.619, -0.935, -2.929], [-3.239, 1.87, -2.929], [-4.858, 4.675, -2.929], [-4.858, -2.805, -2.296], [-6.478, 0.0, -2.296], [-3.239, 0.0, -2.296], [-4.858, 2.805, -2.296], [0.0, 0.0, -2.296], [-1.619, 2.805, -2.296], [-3.239, 5.61, -2.296], [-4.858, -2.805, -0.316], [-6.478, 0.0, -0.316], [-3.239, 0.0, -0.316], [-4.858, 2.805, -0.316], [0.0, 0.0, -0.316], [-1.619, 2.805, -0.316], [-3.239, 5.61, -0.316], [-6.478, -3.74, 0.316], [-1.619, 4.675, 0.316], [-4.858, -0.935, 0.316], [-6.478, 1.87, 0.316], [-1.619, -0.935, 0.316], [-3.239, 1.87, 0.316], [-4.858, 4.675, 0.316], [-6.478, -3.74, 2.296], [-1.619, 4.675, 2.296], [-4.858, -0.935, 2.296], [-6.478, 1.87, 2.296], [-1.619, -0.935, 2.296], [-3.239, 1.87, 2.296], [-4.858, 4.675, 2.296], [-4.858, -2.805, 2.929], [-6.478, 0.0, 2.929], [-3.239, 0.0, 2.929], [-4.858, 2.805, 2.929], [0.0, 0.0, 2.929], [-1.619, 2.805, 2.929], [-3.239, 5.61, 2.929], [-4.843, -2.77, 4.92], [-6.536, 0.008, 4.927], [-3.281, 0.008, 4.923], [-4.89, 2.819, 4.931], [-0.01, 0.014, 4.932], [-1.632, 2.841, 4.899], [-3.23, 5.595, 4.927], [-6.479, -3.702, 5.464], [-1.636, 4.652, 5.702], [-4.91, -0.908, 5.542], [-6.491, 1.874, 5.544], [-1.649, -0.928, 5.479], [-3.246, 1.89, 5.485], [-4.871, 4.687, 5.53], [-6.888, -0.096, 7.864], [-3.014, 5.485, 7.801], [-4.818, 2.818, 8.114], [-6.468, -3.637, 7.443], [-3.211, 1.923, 7.472], [-5.056, -0.845, 7.559], [-0.069, 0.105, 7.96], [-6.496, 1.862, 7.599], [-1.686, -0.945, 7.482], [-4.851, -2.73, 8.131], [-4.814, 4.719, 7.567], [-3.346, 0.039, 8.037], [-1.611, 3.001, 7.971], [-1.902, 5.781, 9.41], [-8.075, 2.946, 9.958], [-6.542, 1.873, 10.251], [-1.474, -1.116, 10.134], [-4.843, -2.758, 10.113], [-4.989, 4.563, 10.776], [-3.158, -0.041, 9.989], [-1.526, 4.552, 10.902], [-1.577, 2.822, 9.955], [-4.762, 2.782, 10.176], [-6.487, -3.676, 10.72], [-4.576, -0.99, 10.916], [-6.208, 0.23, 11.126], [-3.904, 5.998, 11.389], [-3.068, 1.792, 10.758], [-6.074, -3.874, 12.638], [-1.591, 7.337, 12.786], [-3.09, 6.071, 13.031], [-6.631, 0.444, 13.003], [-2.522, 1.089, 12.562], [-4.874, -1.054, 12.932], [-0.92, 0.544, 13.608], [-5.318, 1.538, 13.79], [-5.828, -2.452, 13.769], [-3.758, 0.374, 13.821], [-2.294, -0.985, 14.01], [-1.722, 3.992, 13.423], [-4.684, 4.325, 14.232], [-5.377, 2.156, 15.713], [-2.186, -1.46, 15.95], [-2.67, 1.436, 15.912], [-7.996, 3.123, 15.954], [-7.656, 0.446, 15.844], [-7.067, -2.369, 16.001], [-4.481, -3.225, 16.015], [-4.827, -0.563, 16.089], [-3.028, 4.233, 16.031], [-6.764, -3.842, 18.171], [-5.159, 0.899, 18.152], [-3.567, 5.542, 18.213], [-4.609, -1.931, 18.28], [-2.972, 2.726, 18.23], [-7.837, 1.814, 18.268], [-2.46, -0.039, 18.157], [-7.291, -0.932, 18.176], [-5.631, 3.671, 18.142], [-1.63, 2.285, 20.407], [-6.482, 1.357, 20.448], [-3.254, -2.388, 20.442], [-5.982, -1.45, 20.423], [-4.342, 3.21, 20.417], [-1.109, -0.53, 20.428], [-3.794, 0.414, 20.379], [-2.172, 5.107, 20.397], [-5.414, -4.28, 20.372], [-1.904, 3.7, 22.584], [-6.78, 2.753, 22.639], [-3.549, -0.99, 22.61], [-6.245, -0.054, 22.659], [-4.625, 4.625, 22.63], [-1.365, 0.874, 22.63], [-4.072, 1.807, 22.616], [-2.449, 6.496, 22.64], [-5.668, -2.864, 22.598], [-3.274, 4.141, 24.749], [-6.507, -5.186, 24.923], [-4.888, -0.536, 24.844], [-7.547, 0.489, 24.92], [-4.344, -3.34, 24.874], [-2.712, 1.315, 24.805], [-5.401, 2.294, 24.819], [-2.188, -1.396, 24.804], [-7.041, -2.423, 24.756]]}}], "notes_on_the_results": {"notes": ["in cells 1 and 2 one or more of the contact's atoms have at least four O neighbours, as in their oxide, which the mixed layer's thickness can miss; the barrier is that of this reacted interface", "in cell 2 the two interfaces together hold much more O than the semiconductor's formula gives, as the search could add and remove atoms; a real contact with less O to draw on could have another barrier", "at electron barriers under 0.37 eV the Fermi level is inside r²SCAN's own conduction band, whose electrons may hold the barrier up", "in 1 of its 2 cells the two crystals have mixed, so the interface isn't abrupt: the barrier there is that of the mixed layer found, and not of the contact's own crystal and face, and the interface energy includes the heat of that reaction, as far as this thin cell and short search let it go", "the search could add or remove atoms at the chemical potentials given, as if from a reservoir, and the interface energy includes what that gained; had the two crystals been their only source, with pure elements left over, the same cells would give 1.12 J/m², or less if those elements reacted in turn"]}, "run_times": ["structure search with the learned potential PET-MAD, 2 runs (186 to 202 atoms): 865 to 868 s each on 16 vCPUs (AMD EPYC).", "r²SCAN relaxation in our DFT code, 2 runs (186 to 202 atoms): 354 to 395 s each on 16 vCPUs (AMD EPYC).", "r²SCAN single point in our DFT code (186 atoms): 1,120 s on 16 vCPUs (AMD EPYC).", "r²SCAN single point in our DFT code (202 atoms): 180 s on 60 vCPUs (AMD EPYC)."]}